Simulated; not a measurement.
{"formula": "CsKSiF6", "space_group": "P312", "property": "relaxed structure and formation energy", "method": {"name": "r²SCAN", "program": "dft", "known_error": "On oxides and halides in our tests, it missed measured formation enthalpies by 0.07 eV per atom and volumes by 1% on average. Its competing phases and elements may have used any of our builds. Put on one zero, their energies agreed within 0.13 meV per atom in nine of ten, but about one magnetic run in fifty ended in another state."}, "notes": ["A learned potential took the relaxation's first steps, and DFT finished it. No distortion of lower symmetry was looked for, except any that an order of spins or orbitals brings, so the crystal may be unstable against one.", "The hull is built from a list of measured and predicted phases of these elements, in the same method. Most of those were relaxed by a learned potential and then loosely by DFT, which in a few left the potential's cell as it was.", "The formation energy is relative to bcc Cs, bcc K, diamond Si and F₂ molecules.", "Our list of phases has no other structure of this formula, so none was compared.", "The gap of a halide in r²SCAN is typically 25 to 35% too narrow, by our tests."], "structure": {"cell": {"a": 6.079, "c": 5.642}, "sites": [["Cs", "1a", 0, 0, 0], ["K", "1d", "1/3", "2/3", 0.5], ["Si", "1f", "2/3", "1/3", 0.5], ["F", "6l", 0.4383, 0.1043, 0.6735]], "relaxed_in": "r²SCAN", "before_relaxation": {"source": "a calculated one from the Alexandria database", "space_group": "P312", "cell": {"a": 6.166, "c": 5.602}, "sites": [["Cs", "1a", 0, 0, 0], ["K", "1d", "1/3", "2/3", 0.5], ["Si", "1f", "2/3", "1/3", 0.5], ["F", "6l", 0.4384, 0.1039, 0.677]]}}, "values": {"formation_energy_eV_per_atom": -3.364, "energy_above_hull_meV_per_atom": 60, "cohesive_energy_eV_per_atom": 4.64, "band_gap_eV": 7.2, "gap_is_direct": true, "least_direct_gap_eV": 7.2, "density_g_per_cm3": 2.89, "volume_Å3_per_atom": 20.06, "magnetic_order": "none", "dimensions_of_bonding": 3, "is_polar": false, "nearest_neighbours_Å": {"Si–F": 1.7, "K–F": 2.6, "Cs–F": 3.03}, "neighbours": {"Cs": "6 F at 3.03 Å", "K": "6 F at 2.60 Å", "Si": "6 F at 1.70 Å [SiF₆ octahedron]", "F": "1 Si at 1.70 Å, 1 K at 2.60 Å and 1 Cs at 3.03 Å"}, "shortest_distances_of_other_pairs_Å": {"K–Si": 3.51}, "lowest_mixture_of_other_formulas": [{"formula": "Cs2SiF6", "space_group": "Fm-3m", "share_of_atoms": 0.5, "formation_energy_eV_per_atom": -3.43, "structure_is_from": "the Materials Project"}, {"formula": "K2SiF6", "space_group": "P6_3mc", "share_of_atoms": 0.5, "formation_energy_eV_per_atom": -3.418, "structure_is_from": "the Materials Project"}], "energy_above_that_mixture_meV_per_atom": 60}, "notes_on_the_results": {"notes": ["No moments survive from a start with parallel spins.", "The band gap is direct, at Γ."]}, "run_times": {"relaxation_and_ground_state": ["The learned potential PET-MAD, first guess at the structure, which DFT may not use (9 atoms): 10 s on 4 vCPUs (AMD EPYC).", "r²SCAN single point, 2 runs (9 atoms): 10 s (252 k-points) and 13 s (4×4×4 k-mesh, spin-polarised) on 4 vCPUs (Intel Xeon).", "r²SCAN relaxation (9 atoms, 4×4×4 k-mesh, 4 steps): 7 s on 4 vCPUs (AMD EPYC).", "r²SCAN single point with band energies, 2 runs (9 atoms, 4×4×4 k-mesh): 8 s (bands at 3 k-points) and 15 s (bands at 55 k-points) on 4 vCPUs (Intel Xeon).", "Together these used 4.2 vCPU-minutes."]}}